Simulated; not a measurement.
{"material": "amorphous SiO₂/largely crystalline HfO₂ with an oxide layer of 50% Ca and 50% Zr", "family": "dipole layers between amorphous silica and largely crystalline hafnia", "design": {"dopant": "Zr", "codopant": "Ca", "share": 50}, "added_cations_1e14_per_cm2": {"Ca": 3.63, "Zr": 3.63}, "method": "Learned potentials made this structure. NEP89 quenched the two films, and PET-MAD relaxed them, and then, with every mass set to 25 u, melted the middle of the stack at 5000 K, held it at 3200 K for 4.5 ps, cooled it to 1400 K in 9 ps and then to 100 K, and relaxed it. r²SCAN at 500 eV (PAW, Γ point, dipole correction) then relaxed it for up to 12 steps, towards 0.12 eV/Å. Atoms tagged 0 stayed where the potentials put them, and those tagged 2 moved as one body. The undoped stacks' and crystalline oxides' values were calculated beforehand in the DFT code, with the same PAW files. A threshold shift is the vacuum step of a blank, which is the same stack with a layer of HfO₂, less this stack's.", "check_against_measurements": "This method missed its check: for six elements, differences between mean shifts were 0.32 V off, where 0.25 was allowed and predicting no change gives 0.44. That supports a large change's direction, and not its size. The other quantities are unchecked. No measured shift was compared for Ca. No measured shift was compared for Zr.", "limits": "There is no silicon channel, gate metal or fixed charge, and the layer was put at the interface by hand. The potentials have no explicit long-range electrostatics. PET-MAD's energies favour large dipoles more than r²SCAN's do, so it probably exaggerates differences between layers. The slab's free faces can set its gap. The melt's height is fixed by an assumed volume for each oxide, which the added thickness mostly repeats.", "note": "This is one small glass. Its step scatters from glass to glass by 0.6 to 1.2 V, depending on the layer, so only the mean of many is a prediction. A state's shares are as the DFT code divides it among the atoms, and another division would give other shares.", "zero_of_the_shifts": "The blank only adds HfO₂ to HfO₂, which should shift nothing, yet its vacuum step lies 0.26 ± 0.05 V from that of the stack with no layer, for an unknown cause. So the zero of these shifts is unsure by about that much, and those from the blank were mostly more negative than the measured ones.", "threshold_shift_of_all_cells_V": {"mean": -0.482, "standard_error": 0.075, "cells": 127, "mean_from_the_stack_with_no_layer": -0.213}, "r2SCAN": {"vacuum_step_hafnia_less_silica_eV": -1.722, "slab_gap_eV": 3.411, "highest_filled_state_shares": {"O": 0.94, "Si": 0.04, "Hf": 0.0, "Zr": 0.0, "Ca": 0.02}, "lowest_empty_state_shares": {"O": 0.45, "Si": 0.0, "Hf": 0.5, "Zr": 0.04, "Ca": 0.01}, "threshold_shift_V": 0.077, "largest_force_left_eV_per_angstrom": 0.117, "dopants": {"Ca": {"effective_coordination_number": 4.17, "oxygen_bond_angstrom": 2.311, "share_of_its_oxygens_on_Si": 0.35, "share_of_its_oxygens_on_Hf": 0.76}, "Zr": {"effective_coordination_number": 5.23, "oxygen_bond_angstrom": 2.068, "share_of_its_oxygens_on_Si": 0.22, "share_of_its_oxygens_on_Hf": 0.72}}, "Si_O_Si_bridges": 41, "oxygens_on_one_Si": 14, "O_O_bonds": 0}, "structure_from_the_learned_potentials": {"cell_angstrom": [10.5, 10.5, 29.0], "elements": "O Si Si O O Si Si O O Si O O Si O O O O O Si O O O O O O O O O Si O O Si O O O Si Si O O O Si O O O Si O O Si O O Si Si Si O Si O O O O Si O O Si Si Si O Si Si O O O O O O Hf O Hf Hf O O O O Hf Hf O Hf O O O O O O Hf Hf O O Hf Hf O O Hf O O Hf Hf O O O O Hf Hf O O Hf O O Hf O O O O O Hf O O Hf O Hf O Hf O O O O Hf O O O Hf O O O O Hf Zr O Ca O Zr O Zr O O Ca O Zr Ca O O O O Ca O O", "tags": "01110100000101101000111101010101000000001111011110100011100101011101100111221122212122111222121122112212222111121121112212121211122222121122112111111111111111111111", "positions_angstrom": [[0.079, 10.281, 7.73], [6.442, 2.214, 13.79], [7.065, 5.615, 10.842], [1.223, 3.579, 9.92], [1.404, 2.57, 7.526], [7.066, 3.234, 9.163], [5.028, 10.358, 7.094], [2.867, 2.865, 5.416], [10.083, 4.404, 7.75], [9.795, 4.608, 6.138], [2.537, 8.238, 8.498], [8.88, 8.707, 11.839], [1.362, 2.436, 5.905], [1.109, 6.726, 10.359], [4.642, 0.366, 11.041], [9.0, 10.304, 5.571], [7.777, 6.938, 10.228], [5.268, 10.115, 8.674], [1.043, 3.939, 8.326], [8.203, 4.44, 5.787], [8.726, 9.104, 9.174], [6.552, 4.745, 9.591], [1.818, 1.038, 10.498], [0.807, 9.158, 10.187], [4.459, 1.349, 6.791], [0.249, 0.155, 12.551], [0.972, 0.906, 5.514], [4.425, 8.226, 10.41], [0.024, 10.211, 6.093], [8.746, 7.136, 14.287], [4.045, 9.175, 6.561], [5.044, 1.926, 10.975], [6.815, 3.069, 7.57], [0.403, 8.743, 5.571], [2.076, 5.134, 7.931], [9.358, 0.05, 8.782], [3.682, 5.298, 8.153], [0.218, 3.483, 5.378], [10.279, 6.094, 5.688], [7.656, 1.917, 5.452], [4.301, 6.687, 10.893], [0.99, 7.857, 12.956], [3.138, 6.745, 12.058], [3.693, 2.839, 10.883], [0.621, 7.326, 6.312], [3.895, 5.634, 9.74], [5.939, 2.329, 12.266], [5.218, 9.627, 10.198], [6.688, 9.342, 10.766], [2.228, 7.192, 6.101], [1.465, 6.661, 11.956], [4.264, 2.882, 6.262], [7.805, 0.562, 6.316], [8.265, 0.832, 7.861], [0.596, 0.066, 10.948], [5.931, 2.186, 9.691], [8.472, 3.005, 9.819], [6.435, 10.212, 6.312], [4.238, 3.925, 7.52], [8.64, 9.676, 16.756], [4.31, 6.599, 7.4], [5.683, 6.2, 11.63], [3.308, 7.849, 7.11], [2.102, 2.58, 10.887], [1.108, 7.896, 9.197], [9.799, 0.739, 10.179], [7.058, 3.302, 5.999], [8.029, 8.501, 10.496], [7.904, 4.889, 11.995], [5.545, 3.432, 5.383], [0.199, 7.421, 7.896], [5.653, 1.06, 14.576], [5.613, 9.061, 18.677], [7.737, 8.511, 17.45], [4.179, 3.74, 22.096], [0.297, 3.743, 23.571], [7.25, 8.973, 19.808], [4.469, 4.005, 15.692], [5.594, 5.495, 21.614], [3.065, 5.49, 21.808], [2.739, 0.239, 23.619], [9.559, 2.701, 17.235], [6.842, 1.989, 23.197], [4.42, 5.561, 19.17], [8.316, 5.49, 21.809], [6.843, 8.989, 23.197], [3.291, 0.079, 17.707], [3.76, 4.728, 17.453], [6.274, 6.118, 18.691], [7.988, 7.239, 23.62], [5.548, 3.743, 23.569], [5.592, 1.993, 21.611], [3.563, 2.095, 18.811], [1.594, 8.988, 23.198], [10.407, 2.969, 14.404], [1.742, 2.672, 18.505], [1.593, 5.489, 23.199], [4.18, 7.24, 22.098], [3.948, 0.418, 20.016], [9.303, 5.572, 18.115], [1.593, 1.989, 23.197], [0.298, 0.243, 23.57], [5.277, 8.896, 15.706], [9.43, 3.74, 22.097], [9.43, 7.242, 22.097], [0.297, 7.245, 23.573], [0.343, 1.994, 21.613], [1.564, 2.712, 12.42], [8.232, 0.172, 19.773], [9.371, 1.643, 15.437], [7.978, 5.225, 19.444], [3.066, 8.989, 21.809], [10.106, 9.461, 17.424], [9.67, 8.594, 13.584], [7.989, 0.239, 23.619], [7.064, 3.424, 18.905], [3.614, 9.078, 19.254], [6.094, 3.629, 14.529], [2.738, 7.237, 23.621], [3.065, 1.992, 21.808], [0.612, 0.616, 15.468], [8.315, 8.991, 21.809], [5.889, 7.489, 16.951], [2.739, 3.739, 23.622], [8.471, 7.336, 19.989], [9.429, 0.241, 22.096], [1.788, 8.77, 18.588], [8.393, 2.056, 18.831], [8.066, 0.711, 17.074], [4.178, 0.241, 22.096], [5.547, 0.244, 23.569], [0.344, 5.495, 21.614], [8.315, 1.991, 21.807], [5.547, 7.243, 23.572], [1.576, 9.778, 16.786], [0.344, 8.993, 21.613], [4.164, 3.706, 19.912], [2.857, 10.214, 12.818], [6.844, 5.489, 23.198], [5.594, 8.993, 21.614], [3.954, 7.253, 20.092], [9.46, 3.607, 19.813], [7.989, 3.739, 23.621], [0.394, 4.146, 18.092], [4.703, 0.287, 16.095], [2.978, 10.386, 15.278], [7.125, 5.698, 13.949], [4.632, 2.259, 17.05], [1.506, 4.158, 14.224], [3.129, 5.458, 14.939], [2.374, 6.265, 16.713], [0.987, 5.295, 12.648], [3.983, 7.274, 17.638], [10.438, 7.549, 18.791], [8.048, 1.985, 13.883], [1.911, 0.99, 13.733], [9.252, 3.039, 11.792], [5.755, 5.895, 15.812], [8.85, 9.863, 15.132], [3.025, 2.833, 14.687], [1.5, 5.828, 18.504], [3.207, 8.395, 13.939], [0.975, 4.728, 16.204], [1.745, 8.023, 15.856]]}, "structure_after_r2SCAN": {"cell_angstrom": [10.5, 10.5, 29.0], "elements": "O Si Si O O Si Si O O Si O O Si O O O O O Si O O O O O O O O O Si O O Si O O O Si Si O O O Si O O O Si O O Si O O Si Si Si O Si O O O O Si O O Si Si Si O Si Si O O O O O O Hf O Hf Hf O O O O Hf Hf O Hf O O O O O O Hf Hf O O Hf Hf O O Hf O O Hf Hf O O O O Hf Hf O O Hf O O Hf O O O O O Hf O O Hf O Hf O Hf O O O O Hf O O O Hf O O O O Hf Zr O Ca O Zr O Zr O O Ca O Zr Ca O O O O Ca O O", "tags": "01110100000101101000111101010101000000001111011110100011100101011101100111221122212122111222121122112212222111121121112212121211122222121122112111111111111111111111", "positions_angstrom": [[0.079, 10.281, 7.73], [6.364, 2.186, 13.698], [7.038, 5.608, 10.838], [1.184, 3.561, 9.914], [1.404, 2.57, 7.526], [7.121, 3.221, 9.153], [5.028, 10.358, 7.094], [2.867, 2.865, 5.416], [10.083, 4.404, 7.75], [9.795, 4.608, 6.138], [2.537, 8.238, 8.498], [8.871, 8.576, 11.818], [1.362, 2.436, 5.905], [1.099, 6.685, 10.297], [4.671, 0.368, 11.04], [9.0, 10.304, 5.571], [7.712, 6.913, 10.143], [5.268, 10.115, 8.674], [1.043, 3.939, 8.326], [8.203, 4.44, 5.787], [8.719, 9.104, 9.171], [6.511, 4.675, 9.638], [1.811, 0.998, 10.402], [0.778, 9.128, 10.167], [4.459, 1.349, 6.791], [0.242, 0.122, 12.498], [0.972, 0.906, 5.514], [4.417, 8.22, 10.424], [0.024, 10.211, 6.093], [8.842, 7.079, 14.335], [4.045, 9.175, 6.561], [5.053, 1.925, 10.887], [6.815, 3.069, 7.57], [0.403, 8.743, 5.571], [2.076, 5.134, 7.931], [9.358, 0.05, 8.782], [3.682, 5.298, 8.153], [0.218, 3.483, 5.378], [10.279, 6.094, 5.688], [7.656, 1.917, 5.452], [4.3, 6.672, 10.88], [0.99, 7.784, 12.886], [3.111, 6.67, 12.015], [3.706, 2.808, 10.607], [0.621, 7.326, 6.312], [3.896, 5.622, 9.731], [5.748, 2.47, 12.242], [5.224, 9.615, 10.196], [6.689, 9.318, 10.774], [2.228, 7.192, 6.101], [1.444, 6.594, 11.883], [4.264, 2.882, 6.262], [7.805, 0.562, 6.316], [8.265, 0.832, 7.861], [0.595, 0.043, 10.902], [6.089, 2.082, 9.702], [8.56, 3.079, 9.761], [6.435, 10.212, 6.312], [4.238, 3.925, 7.52], [8.52, 9.672, 16.602], [4.31, 6.599, 7.4], [5.668, 6.189, 11.626], [3.308, 7.849, 7.11], [2.132, 2.533, 10.771], [1.108, 7.885, 9.177], [9.796, 0.744, 10.169], [7.058, 3.302, 5.999], [8.012, 8.459, 10.467], [7.926, 4.925, 11.982], [5.545, 3.432, 5.383], [0.199, 7.421, 7.896], [5.559, 1.0, 14.423], [5.469, 9.074, 18.451], [7.645, 8.494, 17.337], [3.836, 3.673, 21.875], [-0.046, 3.676, 23.35], [7.136, 8.922, 19.528], [4.413, 3.954, 15.584], [5.251, 5.428, 21.392], [2.721, 5.423, 21.587], [2.396, 0.172, 23.398], [9.406, 2.657, 17.004], [6.499, 1.922, 22.976], [4.301, 5.492, 19.037], [7.973, 5.424, 21.588], [6.5, 8.922, 22.976], [3.168, 0.033, 17.51], [3.671, 4.71, 17.296], [6.139, 6.146, 18.556], [7.645, 7.172, 23.399], [5.204, 3.676, 23.347], [5.248, 1.926, 21.39], [3.379, 2.02, 18.613], [1.25, 8.921, 22.977], [10.336, 2.92, 14.186], [1.57, 2.606, 18.26], [1.25, 5.422, 22.978], [3.837, 7.174, 21.877], [3.693, 0.362, 19.82], [9.169, 5.532, 17.853], [1.25, 1.922, 22.976], [-0.046, 0.176, 23.349], [5.248, 8.856, 15.498], [9.087, 3.673, 21.876], [9.086, 7.175, 21.876], [-0.046, 7.178, 23.352], [-0.001, 1.927, 21.392], [1.698, 2.664, 12.334], [8.075, 0.14, 19.566], [9.298, 1.591, 15.214], [7.856, 5.193, 19.189], [2.722, 8.922, 21.588], [9.985, 9.509, 17.28], [9.695, 8.528, 13.546], [7.646, 0.172, 23.398], [6.891, 3.434, 18.589], [3.47, 9.019, 19.048], [6.111, 3.551, 14.559], [2.395, 7.17, 23.4], [2.722, 1.925, 21.586], [0.55, 0.567, 15.274], [7.972, 8.924, 21.587], [5.763, 7.46, 16.78], [2.396, 3.672, 23.401], [8.359, 7.272, 19.773], [9.086, 0.174, 21.874], [1.652, 8.725, 18.39], [8.199, 2.037, 18.569], [7.873, 0.674, 16.88], [3.835, 0.174, 21.875], [5.204, 0.178, 23.348], [0.001, 5.428, 21.393], [7.972, 1.924, 21.586], [5.203, 7.176, 23.351], [1.464, 9.739, 16.6], [0.0, 8.926, 21.392], [3.917, 3.642, 19.719], [2.821, 10.127, 12.648], [6.501, 5.422, 22.977], [5.251, 8.926, 21.393], [3.701, 7.173, 19.866], [9.243, 3.562, 19.584], [7.646, 3.672, 23.4], [0.251, 4.097, 17.865], [4.656, 0.23, 15.969], [2.935, 10.284, 15.118], [7.297, 5.556, 14.033], [4.541, 2.197, 16.923], [1.486, 4.08, 14.079], [3.055, 5.401, 14.795], [2.252, 6.219, 16.536], [0.911, 5.213, 12.506], [3.858, 7.272, 17.411], [10.32, 7.522, 18.599], [7.959, 1.919, 13.706], [1.923, 0.908, 13.607], [9.407, 3.199, 11.698], [5.69, 5.864, 15.668], [8.759, 9.831, 14.986], [2.992, 2.772, 14.613], [1.356, 5.768, 18.306], [3.228, 8.34, 13.8], [0.877, 4.655, 16.018], [1.592, 7.974, 15.692]]}, "run_times": ["melt and quench of 2 cells with the learned potential PET-MAD, 64 runs (164 atoms): 1,963 to 5,732 s each on 4 vCPUs (AMD EPYC, Intel Xeon).", "r²SCAN relaxation, 127 runs (164 atoms): 104 to 916 s each on 16 vCPUs (AMD EPYC, Intel Xeon).", "HSE06 single point, 4 runs (164 atoms): 477 to 692 s each on 16 vCPUs (AMD EPYC, Intel Xeon)."]}